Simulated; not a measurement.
{"property": "core-level binding energies and their shifts (XPS)", "surface": "bare NiAl(110)", "species": "The face's own top atoms, with nothing added.", "structure_from": "r²SCAN+rVV10 in our DFT code relaxed it.", "series": ["Core levels of bare silicides and aluminides, changing the compound"], "slab": "The slab was cut from the bulk crystal, with 4 atomic layers. The lowest 2 are held at the bulk's places. Here its cell has 32 Ni and 32 Al in all, on 0.92 nm².", "definition": "A binding energy is the energy that takes one electron out of that atom's core shell, with the other electrons relaxed and the nuclei held, as in the main line of an X-ray photoelectron spectrum (XPS). It counts from the Fermi level. For a shift from a gas, the clean face's work function is added. A shift is this line less the other, so that a positive one is a higher binding energy. Its initial-state part is the change in the depth of the shell's Kohn–Sham level without a hole, and its final-state part is the rest, which is negative where the hole is better screened. Satellites, multiplets and vibrations are left out.", "method": "Plane-wave PAW DFT in VASP 6.6.1, in r²SCAN, RPBE and PBEsol, all on that one structure, with a cutoff of 450 eV, real-space projectors, Gaussian smearing of 0.15 eV, a Γ-centred 3×3 mesh, and the Coulomb kernel cut off across the vacuum. The PAW files are Ni and Al_GW. Each energy is the difference of two self-consistent total energies, with and without the hole (ΔSCF). The hole is spherical and has no spin, and the rest of the core is frozen. The runs have no spin. The electron goes to the Fermi level. Our own classical correction, for a charge and its mirror image with the calculated dipole, takes out the repulsion of the hole's periodic images. Charges are Bader's, from critic2, and count the hole's own. They're only a rough guide to a shift, since a hole makes its atom's basin swell, and the border between two atoms of one element moves easily. A bond here is a distance within about 0.4 Å of the sum of two covalent radii.", "scale": "The calculation gives only differences, so each functional is made to match one measured line of each element, which no shift depends on: Al 2p3/2 at 72.7 eV from the Fermi level in aluminium (as given by Preobrajenski et al., 2021); Ni 2p3/2 at 852.8 eV from the Fermi level in NiAl (as given by Hsu et al., 1988).", "known_errors": "Our lab check was on faces of metals, clean and with atoms or small molecules. r²SCAN missed 19 measured shifts of the substrate's own top atoms by 0.07 eV on average, or 20% of their mean size (RPBE by 0.06 eV and PBEsol by 0.06 eV), and by 0.1 at most, and had the right sign in 15 of the 15 of 0.2 eV or more. It missed 34 binding energies by 0.20 eV on average, or 0.05% (RPBE by 0.26 eV and PBEsol by 0.27 eV), and by 0.7 at most. In a change of those from one species or surface to another it missed by 0.29 eV, or 23% of the changes' mean size. That met our own marks. It had no case like this one, with such a species on this sort of substrate, so these values' errors may be larger. The scale of Al is set in a metallic crystal, and carries over to other materials less well. On such scales r²SCAN's binding energies of gases were off from measurements by -0.1 to +0.1 eV for Sn, -1.2 to -0.3 eV for Ti, -1.1 to -0.3 eV for Cr, +0.3 to +0.4 eV for Fe and +0.2 to +0.9 eV for Co (at most 0.3%), and no other element was tested. A distance between such a line and another element's has that error too, and shifts between like compounds should be surer. On the molecules by which we chose the PAW files, r²SCAN's shifts differed on average from those of all-electron PySCF, whose whole core relaxes, by 0.15 eV for Al (6%; 6 molecules; 0.09 eV in the final-state part alone) and 0.08 eV for Ni (8%; 3 molecules; 0.23 eV in the final-state part alone). In tests on Al, Cu or Ru, a line moved by 0.02 eV on average and 0.07 at most with the holes twice as far apart, at the same coverage (6 holes, in PBEsol); by 0.01 eV on average and 0.02 at most with a finer k-mesh (6 holes, in PBEsol); by 0.04 eV on average and 0.14 at most with a cutoff of 600 eV and exact projectors (6 holes, in r²SCAN). At the top of a tall species the holes' distance moved one by 0.11 eV. No thicker slab of a metal was tested. A line also depends on its structure: bonds 0.02 Å shorter moved one molecule's Hf 4f by 0.22 eV.", "substrate": {"about": "Its own lines are of a hole in a supercell of 128 atoms of the bulk crystal, at the slab's calculated lattice. The scales' crystals have lattices of their own, so even a pure metal's line can differ a little from the one that sets its scale.", "binding_energy_eV": {"Ni 2p3/2": {"r²SCAN": 852.87, "RPBE": 852.87, "PBEsol": 852.87}, "Al 2p3/2": {"r²SCAN": 72.42, "RPBE": 72.48, "PBEsol": 72.46}}, "clean_face's_work_function_eV": {"r²SCAN": 4.83, "RPBE": 4.62, "PBEsol": 4.81}}, "lines": [{"line": "Al 2p3/2", "atom": "Al1", "which_is": "Al bonded to 6 Ni and 4 Al", "atoms_like_it_with_itself": 8, "bond_lengths_ang": {"Ni": [2.48, 2.48, 2.48, 2.48, 2.56, 2.56], "Al": [2.86, 2.86, 2.91, 2.91]}, "height_over_the_clean_face's_outermost_heavy_atom_ang": 0.0, "binding_energy_eV": {"r²SCAN": 72.25, "RPBE": 72.33, "PBEsol": 72.36}, "shifts": [{"from": "the substrate's own line", "eV": {"r²SCAN": -0.17, "RPBE": -0.15, "PBEsol": -0.1}, "initial-state_part_in_r²SCAN_eV": 0.13, "final-state_part_in_r²SCAN_eV": -0.3}], "in_r²SCAN": {"bader_charge_without_and_with_the_hole_e": [1.45, -0.1], "correction_for_the_hole's_images_already_included_eV": 0.0}}, {"line": "Ni 2p3/2", "atom": "Ni2", "which_is": "Ni bonded to 6 Al and 4 Ni", "atoms_like_it_with_itself": 8, "bond_lengths_ang": {"Al": [2.38, 2.38, 2.48, 2.48, 2.48, 2.48], "Ni": [2.79, 2.8, 2.86, 2.86]}, "height_over_the_clean_face's_outermost_heavy_atom_ang": -0.2, "binding_energy_eV": {"r²SCAN": 852.5, "RPBE": 852.49, "PBEsol": 852.48}, "shifts": [{"from": "the substrate's own line", "eV": {"r²SCAN": -0.38, "RPBE": -0.38, "PBEsol": -0.39}, "initial-state_part_in_r²SCAN_eV": -0.31, "final-state_part_in_r²SCAN_eV": -0.07}], "in_r²SCAN": {"bader_charge_without_and_with_the_hole_e": [-1.72, -0.91], "correction_for_the_hole's_images_already_included_eV": 0.0}}, {"line": "Al 2p3/2", "atom": "Al3", "which_is": "Al bonded to 8 Ni and 6 Al", "atoms_like_it_with_itself": 8, "bond_lengths_ang": {"Ni": "2.38 to 2.47", "Al": [2.85, 2.86, 2.86, 2.86, 2.91, 2.91]}, "height_over_the_clean_face's_outermost_heavy_atom_ang": -2.1, "binding_energy_eV": {"r²SCAN": 72.27, "RPBE": 72.33, "PBEsol": 72.3}, "shifts": [{"from": "the substrate's own line", "eV": {"r²SCAN": -0.15, "RPBE": -0.15, "PBEsol": -0.15}, "initial-state_part_in_r²SCAN_eV": -0.13, "final-state_part_in_r²SCAN_eV": -0.02}], "in_r²SCAN": {"bader_charge_without_and_with_the_hole_e": [1.92, 0.1], "correction_for_the_hole's_images_already_included_eV": 0.0}}, {"line": "Ni 2p3/2", "atom": "Ni4", "which_is": "Ni bonded to 8 Al and 6 Ni", "atoms_like_it_with_itself": 8, "bond_lengths_ang": {"Al": "2.45 to 2.56", "Ni": [2.79, 2.8, 2.83, 2.84, 2.86, 2.86]}, "height_over_the_clean_face's_outermost_heavy_atom_ang": -2.1, "binding_energy_eV": {"r²SCAN": 852.83, "RPBE": 852.82, "PBEsol": 852.82}, "shifts": [{"from": "the substrate's own line", "eV": {"r²SCAN": -0.05, "RPBE": -0.05, "PBEsol": -0.05}, "initial-state_part_in_r²SCAN_eV": 0.03, "final-state_part_in_r²SCAN_eV": -0.08}], "in_r²SCAN": {"bader_charge_without_and_with_the_hole_e": [-1.69, -0.78], "correction_for_the_hole's_images_already_included_eV": 0.0}}], "agreement_of_the_functionals": {"shifts_whose_sign_they_agree_on": 2, "shifts_whose_sign_they_disagree_on": 0, "other_shifts_within_0.1_eV_of_zero_in_one_or_more": 2, "their_mean_span": "0.02 eV, or 12% of the shifts' mean size"}, "structure": {"about": "In Å, with z along the outward normal. The atoms with lines are numbered, and the slab's nearest atoms follow.", "cell_ang": [[11.43, 0.0, 0.0], [-5.715, 8.082, 0.0], [0.0, 0.0, 17.0]], "atoms": ["Al1 0.00 0.00 0.00", "Ni2 -1.43 -2.02 -0.19", "Al3 0.00 -2.02 -2.10", "Ni4 -4.29 0.00 -2.12", "Al -2.86 -2.02 -2.10", "Ni 1.43 -2.02 -0.19", "Al -5.71 0.00 -4.11", "Al -2.86 0.00 -4.11", "Ni 1.43 -2.02 -4.11", "Ni -1.43 -2.02 -4.11", "Ni 1.43 0.00 -2.12", "Ni -1.43 -4.04 -2.12", "Ni 1.43 -4.04 -2.12", "Ni -1.43 0.00 -2.12", "Al -5.71 2.02 -2.10", "Al -2.86 2.02 -2.10", "Al -5.71 -2.02 -2.09", "Ni 1.43 2.02 -0.19", "Ni -1.43 2.02 -0.19", "Al -2.86 -4.04 0.00", "Al -2.86 0.00 0.00", "Al 0.00 -4.04 0.00", "Al -5.71 0.00 0.00", "Ni -4.29 2.02 -0.19", "Ni -4.29 -2.02 -0.19", "Ni -4.29 2.02 -4.11", "Ni -4.29 -2.02 -4.11", "Al 0.00 -4.04 -4.11"]}, "run_times": ["the ground state of a slab in VASP, in PBEsol and then RPBE and then r²SCAN (64 atoms): 662 s on 16 vCPUs (Intel Xeon).", "a core hole of a slab in VASP, in PBEsol and then RPBE and then r²SCAN, 4 runs (64 atoms): 545 to 730 s each on 16 vCPUs (AMD EPYC, Intel Xeon).", "the ground state of a crystal in VASP, in PBEsol and then RPBE and then r²SCAN (128 atoms): 6,929 s on 16 vCPUs (Intel Xeon).", "a core hole of a crystal in VASP, in PBEsol and then RPBE and then r²SCAN, 2 runs (128 atoms): 8,407 to 9,280 s each on 16 vCPUs (AMD EPYC, Intel Xeon)."]}